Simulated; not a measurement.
{"formula": "CaLaAl2Si2", "space_group": "P-3m1", "property": "plasma frequency and Fermi velocity", "method": {"name": "r²SCAN", "program": "The DFT code and BoltzTraP2 26.3.1", "known_error": "In our tests on 28 metals, its plasma frequencies missed the measured ones by 13% in the median and were mostly too high, most of all in the magnets Fe and FeSn, at 1.7 and 2.6 times the measured."}, "notes": ["BoltzTraP2 interpolated the bands from 198 irreducible k-points. The sums over the Fermi surface are at 300 K, without spin–orbit coupling. The plasma frequency is Drude's, unscreened. All electrons are taken to have one mean free path λ, which isn't calculated. Correlations that make electrons heavier are left out."], "values": {"plasma_frequency_eV": 3.45, "rms_fermi_velocity_1e5_m_per_s": 4.94, "resistivity_times_mean_free_path_1e-16_ohm_m2": 22.1, "lowest_plasma_frequency_eV": 3.11, "highest_plasma_frequency_eV": 3.61, "resistivity_times_mean_free_path_along_best_axis_1e-16_ohm_m2": 19.9, "resistivity_times_mean_free_path_along_worst_axis_1e-16_ohm_m2": 28.6}, "structure": {"cell": {"a": 4.2, "c": 8.94}, "sites": [["Ca", "1a", 0, 0, 0], ["La", "1b", 0, 0, 0.5], ["Al", "2d", "1/3", "2/3", 0.2503], ["Si", "2d", "1/3", "2/3", 0.7621]], "relaxed_in": "r²SCAN", "starting_structure": "a calculated one from the Alexandria database"}, "ground_state": {"method": "r²SCAN", "program": "dft", "energy_above_hull_meV_per_atom": 34, "magnetic_order": "none"}, "notes_on_the_results": {"notes": ["The plasma frequency is 3.61 eV in the ab plane and 3.11 along c, with a root mean square of 3.45. On their own k-mesh, these sums have 0.43 states per eV and atom at the Fermi level.", "The resistivity times λ is 19.9 × 10⁻¹⁶ Ω m² in the ab plane and 28.6 along c, with a harmonic mean of 22.1."]}, "run_times": {"this_property": ["r²SCAN single point with band energies, 2 runs (6 atoms, 450 k-points): 14 s (bands at 69 k-points) and 21 s (bands at 198 k-points) on 4 vCPUs (AMD EPYC).", "r²SCAN single point with band energies (6 atoms, 450 k-points, bands at 320 k-points): 10 s on 16 vCPUs (AMD EPYC).", "BoltzTraP2, band interpolation and Boltzmann transport, 2 runs (6 atoms, 4 bands): 4 s (69 irreducible k-points) and 4 s (198 irreducible k-points) on 4 vCPUs (Intel Xeon).", "Together these used 5.5 vCPU-minutes."]}}